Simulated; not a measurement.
{"formula": "Na2CaCeSe4", "space_group": "P2/m", "property": "effective masses", "method": {"name": "r²SCAN+rVV10 without spin–orbit coupling or phonons, as the bare bands' conductivity masses, averaged over each edge's carriers at 300 K", "program": "The DFT code and BoltzTraP2 26.3.1"}, "notes": ["A carrier's mass is the harmonic mean over directions.", "The distance to the next band is the least at one k-point, among the states within 0.1 eV of the edge.", "Values are capped at 50 mₑ. A heavier mass is only rough, and the interpolation's noise can make it far too light.", "Coordinates of k are in the reciprocal axes of the conventional cell.", "The remaining notes are on the crystal's structure and ground state.", "r²SCAN leaves the 4f electron of trivalent Ce at the Fermi level, which can make an insulator a metal. A partly filled 4f shell has several states in r²SCAN, and a calculation can end in one that is up to 0.1 eV per atom above the lowest."], "caution": "Some of these results are doubtful; see the notes after them.", "structure": {"cell": {"a": 7.215, "b": 4.22, "c": 7.218, "beta": 109.27}, "sites": [["Na", "1a", 0, 0, 0], ["Na", "1e", 0.5, 0.5, 0], ["Ca", "1f", 0, 0.5, 0.5], ["Ce", "1g", 0.5, 0, 0.5], ["Se", "2m", 0.2555, 0, 0.7338], ["Se", "2n", 0.2627, 0.5, 0.2651]], "relaxed_in": "r²SCAN+rVV10", "starting_structure": "a calculated one from the Alexandria database"}, "values": {"electron_mass_mₑ": 35, "electron_masses_by_direction_mₑ": {"along b": 12, "at 12° from [101]": "over 50", "at 12° from [10−1]": "over 50"}, "electron_density_of_states_mass_mₑ": 42, "effective_density_of_conduction_states_at_300_K_per_cm3": 6.8e+21, "conduction_bottom_at": "zone-boundary point k = (0.5, 0, −0.5)", "distance_to_the_next_conduction_band_eV": 0.0, "hole_mass_mₑ": 1.9, "hole_masses_by_direction_mₑ": {"at 3° from [101]": 1.1, "at 3° from [10−1]": 3.1, "along b": 3.2}, "hole_density_of_states_mass_mₑ": 4.2, "effective_density_of_valence_states_at_300_K_per_cm3": 2.1e+20, "valence_top_at": "near k = (0.31, 0, −0.2)", "distance_to_the_next_valence_band_eV": 0.0}, "ground_state": {"method": "r²SCAN+rVV10", "program": "dft", "energy_above_hull_meV_per_atom": 11, "magnetic_order": "none"}, "notes_on_the_results": {"notes": ["The conduction band comes within 0.02 eV of its bottom at a point near k = (0.31, 0, −0.2) too.", "Electrons, whose edge lies at the zone-boundary point k = (0.5, 0, −0.5): 12.0 mₑ along b, 1400 at 12° from [101] and 2000 at 12° from [10−1], with a harmonic mean of 35.4. Their band comes within 0.02 eV of that edge at a point near k = (0.31, 0, −0.2), where the gap counts as direct. Their density-of-states mass, with all bands and valleys, is 42.0 mₑ. At the edge's own wavevector, the next band lies 0.13 eV higher. Among the states within 0.1 eV of the edge, that vertical distance falls to zero.", "HSE06 puts the conduction bottom at zone-boundary point k = (0.5, 0.5, 0), so the electrons' masses may differ from these.", "The conduction band may be cerium's 4f, which r²SCAN misplaces.", "The remaining notes are on the crystal's structure and ground state.", "At its size, the gap in r²SCAN+rVV10 is typically 20 to 40% too narrow, by our tests, and can be under half the real one.", "Its Ce comes out tetravalent, with no moment, which is doubtful in a compound without N, O, F or Cl: in our tests Ce was trivalent in all 30 such compounds that had a gap and a measured structure, though most of their formulas ask for that. So the real crystal, if it exists, may have moments on Ce, and then a narrower gap or none, whatever the method's usual error."], "on_the_method": {"known_error": "We have no test on bands as narrow as its electrons', whose masses depend strongly on the functional, and whose real carriers often hop as small polarons."}}, "run_times": {"this_property": ["r²SCAN+rVV10 single point with band energies, 3 runs (8 atoms, 48 k-points): from 9 s (bands at 1 k-point) to 22 s (bands at 78 k-points) on 4 vCPUs (Intel Xeon), summing to 43 s.", "r²SCAN+rVV10 single point with band energies, 4 runs (8 atoms, 48 k-points): from 9 s (bands at 278 k-points) to 11 s (bands at 320 k-points) on 16 vCPUs (Intel Xeon), summing to 38 s.", "BoltzTraP2, band interpolation and Boltzmann transport (8 atoms, 11 bands, 597 irreducible k-points): 30 s on 4 vCPUs (Intel Xeon).", "Together these used 15 vCPU-minutes."]}}